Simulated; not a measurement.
{"material": "amorphous SiO₂/largely crystalline HfO₂ with an oxide layer of 50% Al and 50% Ho, at 10.9×10¹⁴ cations/cm²", "family": "thinner and thicker dipole layers between amorphous silica and largely crystalline hafnia", "design": {"dopant": "Al", "codopant": "Ho", "share": 50, "cations": 12}, "added_cations_1e14_per_cm2": {"Al": 5.44, "Ho": 5.44}, "method": "Learned potentials made this structure. NEP89 quenched the two films, and PET-MAD relaxed them, and then, with every mass set to 25 u, melted the middle of the stack at 5000 K, held it at 3200 K for 4.5 ps, cooled it to 1400 K in 9 ps and then to 100 K, and relaxed it. r²SCAN in our DFT code at 500 eV (PAW, Γ point, dipole correction) then relaxed it for up to 12 steps, towards 0.12 eV/Å. Atoms tagged 0 stayed where the potentials put them, and those tagged 2 moved as one body. The undoped stacks' and crystalline oxides' values were calculated beforehand in our DFT code, with the same PAW files. A threshold shift is the vacuum step of a blank, which is the same stack with a layer of HfO₂, less this stack's. The learned potential is poor for open 4f shells, so it melted Y in place of Ho, and only the DFT relaxation tells the two apart. There Ho is trivalent, with its 4f electrons held in the core, so their levels are left out of the gap. The blank's layer has as many cations as this one. What HSE06 adds to the blank is taken from a blank with eight. No cell was tested for whether bonds still join the silica to the hafnia.", "check_against_measurements": "At this dose the method failed its check. With La, Al and Y, mean shifts from the blank were 0.37 V off, where predicting no shift gives 0.29, though the three came out in the measured order. From the stack with no layer, which wasn't the check's zero, they were 0.20 V off. The measured values were interpolated or scaled from other doses, and the other elements and quantities are unchecked at this one. Measured with Al alone, in other stacks: +40 mV for each 10¹⁴/cm² (Suarez-Segovia et al., IEEE Electron Device Letters), and +0.12 V for 0.56 nm of its oxide (Zheng et al., IEEE Transactions on Electron Devices, 2022). No measured shift was compared for Ho.", "limits": "There is no silicon channel, gate metal or fixed charge, and the layer was put at the interface by hand. The potentials have no explicit long-range electrostatics. PET-MAD's energies favour large dipoles more than r²SCAN's do, so it probably exaggerates differences between layers. The slab's free faces can set its gap. The melt's height is fixed by an assumed volume for each oxide, which the added thickness mostly repeats.", "note": "This is one small glass. Its step scatters from glass to glass by 0.6 to 1.2 V, depending on the layer, so only the mean of many is a prediction. A state's shares are as our DFT code divides it among the atoms, and another division would give other shares.", "caution": "Some of these results are doubtful; see the notes after them.", "zero_of_the_shifts": "The blank only adds HfO₂ to HfO₂, which should shift nothing, yet its vacuum step lies 0.41 ± 0.05 V from that of the stack with no layer, for an unknown cause. So the zero of these shifts is unsure by about that much, and those from the blank were mostly more negative than the measured ones. This layer's mean shift is negative from the blank and positive from the stack with no layer, so the calculation doesn't show which way it moves a threshold.", "threshold_shift_of_all_cells_V": {"mean": -0.282, "standard_error": 0.087, "cells": 128, "mean_from_the_stack_with_no_layer": 0.128}, "r2SCAN": {"vacuum_step_hafnia_less_silica_eV": -0.844, "slab_gap_eV": 3.868, "highest_filled_state_shares": {"O": 0.95, "Si": 0.0, "Hf": 0.03, "Al": 0.01, "Ho": 0.01}, "lowest_empty_state_shares": {"O": 0.39, "Si": 0.04, "Hf": 0.01, "Al": 0.01, "Ho": 0.56}, "threshold_shift_V": -1.285, "largest_force_left_eV_per_angstrom": 0.095, "dopants": {"Al": {"effective_coordination_number": 4.43, "oxygen_bond_angstrom": 1.814, "share_of_its_oxygens_on_Si": 0.26, "share_of_its_oxygens_on_Hf": 0.7}, "Ho": {"effective_coordination_number": 4.45, "oxygen_bond_angstrom": 2.228, "share_of_its_oxygens_on_Si": 0.52, "share_of_its_oxygens_on_Hf": 0.55}}, "Si_O_Si_bridges": 38, "oxygens_on_one_Si": 20, "O_O_bonds": 0}, "structure_from_the_learned_potentials": {"cell_angstrom": [10.5, 10.5, 30.0], "elements": "O Si O O O O O O O O O O O Si Si Si O O Si Si O O O O Si Si O Si Si O Si O Si O O O O Si O Si Si O O O Si O O O O O Si O O O O O O O Si O Si O Si O O Si Si Si Si O O O O Hf O O O Hf O O O Hf O O Hf O O Hf Hf O O Hf O O O O Hf O O O O Hf Hf O Hf O Hf Hf O Hf O O O Hf O O Hf O O Hf O O O Hf Hf O Hf O O O O Hf Hf O O Hf O O O O O Hf O O O O O O O Al O Al O Al O O Ho O Al Ho O O O Al O Ho O O Ho O Ho O Ho Al", "tags": "100110001110111100110010000011100110110001111101011010011110000111001100121121222111221122211111122121222221211212221121221121112212211221112221111111111111111111111111111111", "positions_angstrom": [[6.036, 7.042, 15.238], [8.002, 7.991, 6.097], [7.133, 3.147, 7.468], [7.978, 6.46, 9.558], [2.395, 6.563, 10.99], [8.863, 3.274, 5.56], [6.727, 7.056, 5.71], [1.797, 2.548, 8.547], [0.717, 8.591, 10.975], [2.501, 8.498, 12.875], [5.881, 5.257, 10.444], [3.029, 1.208, 6.633], [0.014, 9.255, 14.307], [4.418, 3.512, 15.827], [1.352, 3.326, 11.694], [7.493, 3.033, 16.065], [7.755, 9.486, 5.435], [6.931, 1.698, 5.211], [4.86, 7.445, 14.119], [5.358, 10.169, 12.441], [6.109, 5.636, 7.843], [7.339, 0.576, 7.571], [3.403, 4.54, 14.99], [2.779, 5.827, 8.448], [5.842, 5.8, 6.256], [6.678, 1.872, 8.338], [9.803, 2.257, 8.015], [6.895, 0.259, 6.012], [4.581, 9.048, 9.627], [0.804, 4.028, 15.671], [2.206, 8.145, 11.354], [10.271, 7.116, 8.228], [10.006, 3.238, 6.697], [5.484, 2.852, 11.931], [6.014, 3.597, 15.456], [5.298, 10.439, 6.015], [2.408, 4.17, 10.691], [6.818, 2.08, 11.58], [10.113, 4.796, 7.143], [2.876, 5.554, 6.849], [8.895, 7.682, 8.886], [7.051, 1.97, 9.906], [9.699, 0.182, 11.708], [5.341, 9.871, 10.815], [10.224, 9.778, 10.543], [5.771, 9.669, 16.415], [8.03, 8.326, 7.681], [0.303, 5.279, 9.909], [1.516, 6.285, 6.264], [4.063, 0.443, 12.996], [1.932, 5.24, 15.457], [4.183, 9.732, 8.18], [8.178, 2.833, 12.022], [0.881, 2.665, 6.048], [4.234, 6.1, 6.125], [9.026, 8.901, 9.893], [5.502, 8.824, 13.405], [3.132, 8.833, 10.248], [1.884, 5.53, 9.847], [3.01, 3.944, 6.655], [10.464, 6.344, 6.804], [6.355, 4.455, 5.44], [4.367, 0.51, 7.218], [0.282, 2.619, 10.588], [0.417, 0.265, 9.391], [6.282, 6.293, 9.32], [2.219, 2.569, 6.967], [7.271, 3.165, 5.855], [0.449, 1.845, 9.132], [5.486, 7.714, 9.357], [9.401, 7.14, 5.798], [5.075, 1.674, 8.121], [10.217, 5.631, 18.53], [9.191, 10.164, 24.361], [2.258, 9.451, 18.395], [2.106, 5.923, 16.926], [5.691, 8.701, 22.968], [9.426, 6.668, 20.331], [2.191, 0.924, 22.781], [2.192, 3.449, 22.97], [7.441, 0.958, 24.737], [0.231, 9.941, 18.232], [0.671, 7.494, 21.222], [3.544, 10.359, 20.618], [7.44, 7.582, 23.258], [3.939, 6.209, 24.729], [7.985, 3.893, 17.357], [2.125, 5.616, 20.727], [2.191, 10.166, 24.363], [3.942, 9.017, 24.789], [9.189, 0.918, 22.778], [4.307, 3.658, 19.285], [3.672, 1.692, 18.727], [5.01, 7.644, 18.77], [0.167, 4.029, 12.638], [7.49, 7.377, 20.952], [7.447, 10.334, 17.562], [3.941, 0.958, 24.733], [2.191, 8.699, 22.97], [4.633, 6.312, 13.054], [5.692, 6.175, 22.776], [2.29, 8.764, 20.359], [3.941, 2.334, 23.262], [9.191, 3.444, 22.973], [5.691, 4.918, 24.358], [7.438, 3.768, 24.788], [3.939, 7.585, 23.26], [9.307, 0.997, 20.629], [7.44, 9.016, 24.785], [2.642, 1.189, 14.162], [1.396, 6.311, 14.413], [0.442, 3.765, 24.788], [8.193, 4.868, 20.42], [5.692, 10.167, 24.361], [9.192, 8.696, 22.97], [0.438, 6.206, 24.738], [5.49, 1.047, 20.525], [0.21, 5.033, 21.016], [9.194, 6.168, 22.777], [2.18, 1.444, 20.212], [2.185, 6.173, 22.779], [3.942, 3.768, 24.787], [0.318, 2.355, 21.207], [1.718, 8.33, 14.733], [0.44, 7.579, 23.263], [9.564, 10.49, 16.681], [5.59, 6.659, 20.368], [5.969, 10.482, 18.942], [0.442, 9.015, 24.789], [7.44, 6.209, 24.729], [0.467, 8.142, 16.581], [2.19, 4.917, 24.361], [7.44, 2.331, 23.263], [8.703, 3.017, 14.921], [4.099, 5.112, 20.667], [0.441, 2.33, 23.262], [5.691, 3.451, 22.967], [5.975, 5.198, 18.946], [3.8, 7.578, 21.182], [0.764, 10.3, 20.465], [5.694, 0.925, 22.781], [9.191, 4.916, 24.361], [0.439, 0.956, 24.733], [7.451, 1.536, 21.213], [3.942, 2.372, 21.116], [7.21, 1.521, 16.544], [6.096, 2.73, 19.467], [9.085, 2.79, 19.53], [0.562, 1.657, 14.187], [9.459, 8.938, 15.762], [3.791, 2.023, 15.629], [9.516, 3.807, 20.988], [8.023, 8.434, 16.847], [7.39, 3.952, 19.066], [2.122, 3.801, 19.508], [10.212, 8.084, 18.992], [9.105, 4.345, 10.834], [4.248, 4.151, 17.304], [0.814, 6.932, 17.938], [3.956, 10.499, 17.315], [6.742, 0.631, 12.455], [8.809, 10.342, 19.149], [2.154, 6.924, 19.223], [10.37, 3.269, 14.343], [0.868, 1.45, 18.532], [0.284, 3.56, 18.049], [3.692, 7.669, 15.264], [2.52, 10.161, 15.449], [9.123, 0.482, 13.668], [2.446, 2.642, 12.614], [4.573, 6.491, 17.113], [8.058, 9.334, 14.563], [4.383, 4.616, 11.866], [6.822, 8.582, 15.514]]}, "structure_after_r2SCAN": {"cell_angstrom": [10.5, 10.5, 30.0], "elements": "O Si O O O O O O O O O O O Si Si Si O O Si Si O O O O Si Si O Si Si O Si O Si O O O O Si O Si Si O O O Si O O O O O Si O O O O O O O Si O Si O Si O O Si Si Si Si O O O O Hf O O O Hf O O O Hf O O Hf O O Hf Hf O O Hf O O O O Hf O O O O Hf Hf O Hf O Hf Hf O Hf O O O Hf O O Hf O O Hf O O O Hf Hf O Hf O O O O Hf Hf O O Hf O O O O O Hf O O O O O O O Al O Al O Al O O Ho O Al Ho O O O Al O Ho O O Ho O Ho O Ho Al", "tags": "100110001110111100110010000011100110110001111101011010011110000111001100121121222111221122211111122121222221211212221121221121112212211221112221111111111111111111111111111111", "positions_angstrom": [[6.291, 7.209, 15.095], [8.002, 7.991, 6.097], [7.133, 3.147, 7.468], [8.004, 6.441, 9.563], [2.365, 6.524, 11.048], [8.863, 3.274, 5.56], [6.727, 7.056, 5.71], [1.797, 2.548, 8.547], [0.801, 8.658, 10.99], [2.82, 8.639, 12.667], [5.831, 5.268, 10.411], [3.029, 1.208, 6.633], [0.34, 9.48, 14.018], [4.715, 3.758, 15.513], [1.484, 3.372, 11.562], [7.759, 3.316, 15.746], [7.755, 9.486, 5.435], [6.931, 1.698, 5.211], [5.125, 7.576, 13.944], [5.48, 10.277, 12.327], [6.109, 5.636, 7.843], [7.339, 0.576, 7.571], [3.644, 4.692, 14.623], [2.779, 5.827, 8.448], [5.842, 5.8, 6.256], [6.678, 1.872, 8.338], [9.803, 2.257, 8.015], [6.895, 0.259, 6.012], [4.639, 9.02, 9.569], [1.109, 4.205, 15.411], [2.29, 8.141, 11.262], [10.271, 7.116, 8.228], [10.006, 3.238, 6.697], [5.621, 2.99, 12.004], [6.281, 3.768, 15.073], [5.298, 10.439, 6.015], [2.532, 4.176, 10.552], [6.907, 2.189, 11.542], [10.113, 4.796, 7.143], [2.876, 5.554, 6.849], [8.895, 7.682, 8.886], [7.032, 2.004, 9.888], [9.732, 0.28, 11.594], [5.324, 9.914, 10.736], [10.271, 9.794, 10.507], [6.134, 9.946, 16.095], [8.03, 8.326, 7.681], [0.363, 5.262, 9.853], [1.516, 6.285, 6.264], [4.205, 0.571, 12.885], [2.206, 5.434, 15.151], [4.183, 9.732, 8.18], [8.31, 2.894, 11.908], [0.881, 2.665, 6.048], [4.234, 6.1, 6.125], [9.072, 8.867, 9.921], [5.739, 8.974, 13.297], [3.176, 8.635, 10.043], [1.932, 5.54, 9.828], [3.01, 3.944, 6.655], [10.464, 6.344, 6.804], [6.355, 4.455, 5.44], [4.367, 0.51, 7.218], [0.367, 2.616, 10.579], [0.448, 0.249, 9.322], [6.306, 6.285, 9.315], [2.219, 2.569, 6.967], [7.271, 3.165, 5.855], [0.452, 1.841, 9.121], [5.622, 7.756, 9.308], [9.401, 7.14, 5.798], [5.075, 1.674, 8.121], [10.516, 6.039, 18.218], [9.638, 10.691, 23.944], [2.635, 9.852, 18.019], [2.351, 6.047, 16.653], [6.137, 9.228, 22.551], [9.821, 7.135, 19.977], [2.638, 1.45, 22.364], [2.638, 3.976, 22.553], [7.888, 1.484, 24.32], [0.628, 10.374, 17.827], [1.123, 7.955, 20.816], [3.948, 10.801, 20.221], [7.887, 8.109, 22.841], [4.386, 6.735, 24.312], [8.2, 4.288, 16.95], [2.554, 6.071, 20.37], [2.638, 10.693, 23.946], [4.389, 9.543, 24.372], [9.636, 1.445, 22.361], [4.724, 4.085, 18.942], [4.094, 2.112, 18.378], [5.398, 8.108, 18.424], [0.358, 4.167, 12.502], [7.918, 7.892, 20.547], [7.813, 10.596, 17.237], [4.388, 1.485, 24.316], [2.638, 9.226, 22.554], [4.936, 6.459, 12.867], [6.138, 6.702, 22.359], [2.693, 9.206, 19.962], [4.387, 2.86, 22.845], [9.637, 3.971, 22.556], [6.138, 5.444, 23.941], [7.884, 4.295, 24.371], [4.386, 8.111, 22.843], [9.753, 1.488, 20.195], [7.886, 9.543, 24.368], [2.86, 1.386, 14.058], [1.665, 6.511, 14.128], [0.889, 4.292, 24.371], [8.558, 5.335, 20.067], [6.138, 10.694, 23.944], [9.639, 9.222, 22.553], [0.885, 6.733, 24.321], [5.939, 1.508, 20.146], [0.632, 5.5, 20.643], [9.641, 6.694, 22.36], [2.607, 1.878, 19.87], [2.632, 6.699, 22.362], [4.388, 4.294, 24.37], [0.748, 2.85, 20.79], [2.016, 8.551, 14.498], [0.887, 8.105, 22.846], [9.878, 10.697, 16.257], [6.014, 7.112, 19.996], [6.351, 10.868, 18.603], [0.888, 9.542, 24.372], [7.887, 6.736, 24.312], [0.778, 8.314, 16.228], [2.637, 5.443, 23.944], [7.886, 2.858, 22.846], [8.95, 3.26, 14.615], [4.522, 5.568, 20.303], [0.888, 2.857, 22.845], [6.137, 3.977, 22.55], [6.344, 5.649, 18.567], [4.217, 8.038, 20.777], [1.187, 10.75, 20.099], [6.14, 1.451, 22.364], [9.638, 5.442, 23.944], [0.885, 1.482, 24.316], [7.901, 2.002, 20.789], [4.387, 2.834, 20.729], [7.562, 1.799, 16.26], [6.52, 3.176, 19.09], [9.512, 3.301, 19.112], [0.779, 1.803, 14.021], [9.771, 9.067, 15.463], [4.073, 2.256, 15.452], [9.922, 4.294, 20.589], [8.351, 8.654, 16.608], [7.796, 4.413, 18.677], [2.557, 4.235, 19.165], [10.65, 8.527, 18.634], [9.208, 4.517, 10.925], [4.624, 4.514, 16.939], [1.162, 7.262, 17.622], [4.391, 10.83, 17.084], [6.847, 0.719, 12.335], [9.239, 10.786, 18.756], [2.584, 7.31, 18.796], [10.622, 3.419, 14.167], [1.224, 1.869, 18.172], [0.819, 4.032, 17.759], [3.946, 7.816, 15.07], [2.793, 10.349, 15.3], [9.344, 0.661, 13.563], [2.636, 2.794, 12.499], [4.846, 6.818, 16.907], [8.382, 9.361, 14.26], [4.415, 4.668, 11.902], [7.123, 8.747, 15.278]]}, "notes_on_the_results": {"known_limit": "Where our DFT code holds a lanthanide's 4f shell in the core, it uses pslibrary's PAW files with an added f projector. That projector was set by agreement with VASP, so a repeat in VASP isn't wholly independent. "}, "run_times": ["melt and quench of 2 cells with the learned potential PET-MAD, 64 runs (174 atoms): 2,247 to 5,195 s each on 4 vCPUs (AMD EPYC, Intel Xeon).", "r²SCAN relaxation in our DFT code, 128 runs (174 atoms): 154 to 872 s each on 16 vCPUs (AMD EPYC, Intel Xeon).", "HSE06 single point in our DFT code, 4 runs (174 atoms): 819 to 1,365 s each on 16 vCPUs (AMD EPYC, Intel Xeon)."]}